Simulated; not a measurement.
{"material": "amorphous Ta₃₃Nb₃₀Ti₂₅Ga₁₂ oxide", "nominal_atomic_percent": {"Ga": 3.69, "Nb": 9.22, "O": 69.28, "Ta": 10.14, "Ti": 7.68}, "how_its_cells_were_made": "The learned potential PET-MAD-S 1.6 cooled 6 melts of about 100 atoms (starting temperature 4000 to 4400 K) at 88 to 96 K/ps, with its pressure corrected to DFT's, to 45% of their starting temperature, and then to 300 K in a few ps. VASP, in r²SCAN+rVV10 without spin, then relaxed each glass's atoms and volume at 0 K. Springs kept the hot anions from pairing. So fast a quench leaves more disorder than a real glass has, and the composition may really crystallise or unmix.", "cell": "Number 2 of 6. One cell's values scatter about the glass's.", "atoms_in_the_cell": {"Ga": 4, "Nb": 10, "O": 70, "Ta": 10, "Ti": 7}, "structure": {"method": "A learned potential's quench, last relaxed in r²SCAN+rVV10 by our DFT code.", "cubic_cell_side_angstrom": 11.054, "positions_angstrom": {"Ga": [[7.97, 8.48, 5.89], [9.4, 2.55, 8.07], [4.34, 10.52, 8.31], [7.21, 10.12, 8.07]], "Nb": [[10.74, 8.37, 3.28], [2.63, 8.97, 1.26], [6.57, 6.54, 8.43], [8.61, 5.59, 10.74], [0.33, 0.42, 8.35], [5.52, 6.5, 5.1], [8.1, 2.56, 4.04], [0.31, 8.22, 6.57], [3.26, 4.08, 4.62], [4.98, 4.0, 10.31]], "O": [[9.42, 7.47, 6.39], [3.48, 3.53, 9.24], [2.45, 9.7, 4.86], [7.84, 5.93, 1.5], [5.8, 4.66, 8.5], [6.48, 9.67, 3.96], [10.69, 6.63, 2.49], [7.95, 10.29, 6.14], [10.37, 1.35, 0.91], [0.27, 10.57, 9.96], [9.4, 1.2, 4.39], [4.14, 8.32, 0.45], [6.73, 1.98, 5.51], [8.5, 10.88, 9.1], [7.19, 8.24, 7.66], [3.88, 3.62, 3.08], [8.26, 3.75, 5.64], [4.96, 6.79, 7.07], [3.33, 9.06, 8.65], [3.4, 6.02, 4.82], [7.17, 7.32, 4.79], [10.1, 6.72, 10.67], [0.75, 9.42, 2.33], [1.43, 1.87, 8.26], [0.99, 0.9, 4.85], [2.17, 7.77, 6.67], [0.79, 7.5, 4.67], [10.42, 9.4, 5.05], [0.12, 6.16, 7.13], [9.45, 3.99, 11.01], [5.84, 9.85, 9.51], [7.23, 5.62, 6.66], [4.89, 2.37, 0.22], [7.18, 7.22, 10.24], [0.51, 4.06, 1.61], [3.68, 0.88, 9.33], [10.91, 8.32, 8.47], [3.14, 2.38, 5.61], [10.04, 1.11, 7.05], [9.0, 9.17, 2.88], [2.38, 4.1, 7.05], [10.31, 4.01, 7.43], [9.5, 3.56, 3.21], [9.59, 9.34, 0.16], [1.44, 8.27, 0.01], [0.61, 10.2, 6.99], [3.12, 0.36, 7.03], [0.66, 4.06, 9.74], [5.11, 2.39, 7.46], [4.94, 7.06, 9.45], [5.6, 5.99, 3.2], [4.6, 5.1, 0.7], [8.4, 5.66, 8.77], [7.15, 0.84, 3.39], [10.18, 1.76, 9.56], [6.53, 9.04, 1.23], [5.21, 4.43, 5.52], [7.94, 0.29, 0.93], [7.67, 2.83, 8.1], [6.82, 4.34, 10.91], [1.33, 4.34, 4.22], [3.15, 10.81, 1.07], [6.87, 3.46, 2.8], [4.5, 0.37, 4.55], [2.85, 7.93, 2.78], [4.63, 8.16, 4.98], [9.92, 5.48, 4.82], [2.23, 6.26, 8.9], [1.86, 2.11, 0.14], [5.71, 10.72, 7.05]], "Ta": [[9.29, 5.45, 6.53], [7.48, 10.12, 2.39], [6.5, 3.59, 6.84], [9.38, 0.12, 10.79], [3.25, 2.35, 7.63], [6.22, 0.11, 5.13], [6.27, 4.94, 1.83], [1.15, 4.92, 8.18], [10.91, 4.85, 3.24], [0.11, 2.92, 0.18]], "Ti": [[10.86, 8.36, 10.27], [3.41, 1.26, 0.03], [2.76, 0.34, 5.23], [5.78, 8.45, 10.68], [10.51, 0.24, 5.4], [3.49, 7.39, 8.16], [2.84, 7.87, 4.64]]}}, "density": {"method": "The volume that VASP's r²SCAN+rVV10 gave after the learned potential's quench.", "known_error": "It was 4% from the measured density (root mean square) in 45 oxide glasses and dense films.", "g_per_cm3": 5.5}, "thermal_conductivity": {"method": "Calculated by the harmonic theory of Allen and Feldman, in r²SCAN+rVV10 without spin, by our plane-wave PAW DFT code. That relaxed the cell's atoms again at its volume, to 0.003 eV/Å, and found its force constants by perturbation theory, at 500 eV and Γ. They were interpolated to 4×4×4 wavevectors, with the long-ranged forces of the Born charges. A mode's diffusivity sums its couplings to the others by the heat flux, and we gave that sum's delta function a Gaussian's standard deviation of 1.1 meV, which is four spacings of the lower half of the modes. The modes have Bose–Einstein statistics, and the structure is frozen at every temperature. Anharmonicity, the long free paths of sound waves, any electrons' heat and a film's interfaces are left out.", "known_error": "It usually reads low, and it failed its check on films. For about 55 bulk oxide glasses at room temperature, it gave a median 0.8 of the measured value, and 0.65 to 1.1 for eight in ten. About a quarter of those were measured as diffusivities, which we multiplied by our own heat capacities. For 19 oxide and nitride films the median was 0.8 too, but that range was 0.5 to 1.6, and it predicted the changes between one laboratory's films no better than assuming none. In–Zn and In–Ga–Zn oxides read 0.45 to 0.75, and no oxide of Hf or Zr could be checked. Other temperatures are nearly unchecked, and the cold values can be much lower still, as Si₃N₄'s was at 100 K.", "at_300_k_w_per_m_k": 0.792, "along_x_y_and_z_at_300_k_w_per_m_k": [0.826, 0.789, 0.761], "by_temperature_w_per_m_k": {"100 K": 0.405, "150 K": 0.553, "200 K": 0.658, "250 K": 0.735, "300 K": 0.792, "400 K": 0.867, "500 K": 0.911, "600 K": 0.939}}, "dielectric_response": {"method": "Perturbation theory in r²SCAN+rVV10 by our DFT code, on a shifted 2×2×2 mesh, with the ions' part from the harmonic modes at Γ. One soft mode can dominate that part in a cell.", "known_error": "These weren't themselves checked against measurements. In 356 oxide cells both constants were a median 2% above those of a method in VASP, whose static constant erred by about 25% against measured oxides. That one was 1.6 to 1.8 times too high for five of nine films with much La or Zr, and only 0.4 to 0.6 of the four highest measured constants, those of Nb₂O₅, SrTa₂O₆, LaLuO₃ and a bismuth borate.", "electronic_dielectric_constant": 4.56, "static_dielectric_constant": 19.7, "mean_born_charges_e": {"Ga": 3.28, "Nb": 6.17, "O": -2.5, "Ta": 6.37, "Ti": 5.27}}, "run_times": ["r²SCAN+rVV10 relaxation, perturbation theory with a field and Allen–Feldman sums in our DFT code (101 atoms): 581 s on 16 vCPUs (AMD EPYC)."]}